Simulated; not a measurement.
{"formula": "Pb3Nb4O13", "space_group": "R3m", "property": "relaxed structure and formation energy", "method": {"name": "r²SCAN", "program": "dft", "known_error": "On oxides and halides in our tests, it missed measured formation enthalpies by 0.07 eV per atom and volumes by 1% on average. Its competing phases and elements may have used any of our builds. Put on one zero, their energies agreed within 0.13 meV per atom in nine of ten, but about one magnetic run in fifty ended in another state."}, "notes": ["A learned potential took the relaxation's first steps, and DFT finished it. No distortion of lower symmetry was looked for, except any that an order of spins or orbitals brings, so the crystal may be unstable against one.", "The values with spin–orbit coupling rest on a further run, with no atom moved. All the others leave it out. In our tests on four compounds of Pb, formation energies lay 0.12 eV per atom below measured enthalpies on average without the coupling, and 0.03 below with it.", "The hull is built from a list of measured and predicted phases of these elements, in the same method. Most of those were relaxed by a learned potential and then loosely by DFT, which in a few left the potential's cell as it was.", "In our tests the cohesive energies of 22 transition metals missed by 0.4 eV per atom on average, and a compound carries its elements' errors in proportion.", "Without spin–orbit coupling, which lowers free atoms of Tl, Pb, Bi and Po, the cohesive energy is too high.", "A label such as Nb1 counts that element's sites, in the structure's order.", "The formation energy is relative to fcc Pb, bcc Nb and O₂ molecules.", "The relaxed crystal is itself among the listed phases, one from the Materials Project.", "In a wide-gap oxide of Ti, V, Nb, Ta, Mo or W, the gap in r²SCAN is typically 0 to 15% below the measured edge of absorption, by our tests."], "values": {"formation_energy_eV_per_atom": -2.478, "energy_above_hull_meV_per_atom": 9, "cohesive_energy_eV_per_atom": 6.03, "band_gap_eV": 3.2, "gap_is_direct": true, "least_direct_gap_eV": 3.2, "density_g_per_cm3": 6.66, "volume_Å3_per_atom": 14.97, "magnetic_order": "none", "formation_energy_with_spin_orbit_eV_per_atom": -2.435, "band_gap_with_spin_orbit_eV": 3.18, "least_direct_gap_with_spin_orbit_eV": 3.18, "dimensions_of_bonding": 3, "is_polar": true, "nearest_neighbours_Å": {"Nb–O": 1.89, "Pb–O": 2.18}, "neighbours": {"Pb": "6 O (4 at 2.18 to 2.57 and 2 at 2.88 Å) [1 more O at 3.11 Å]", "Nb1 and Nb2": "6 O at 1.89 to 2.17 Å [NbO₆ octahedron, uneven bonds, angles 83 to 97°]", "O1": "3 Pb at 2.18 Å", "O2": "2 Nb at 2.01 Å (135° apart) and 1 Pb at 2.42 Å", "O3": "2 Nb at 1.92 and 2.17 Å (134° apart) and 2 Pb at 2.57 Å", "O4": "2 Nb at 1.89 and 2.06 Å (145° apart) and 2 Pb at 2.88 Å", "O5": "2 Nb at 1.95 Å (149° apart)"}, "shortest_distances_of_other_pairs_Å": {"Pb–Nb": 3.62, "Pb–Pb": 3.67, "Nb–Nb": 3.73}, "lowest_mixture_of_other_formulas": [{"formula": "PbNb2O6", "space_group": "C2/c", "share_of_atoms": 0.65, "formation_energy_eV_per_atom": -2.607, "structure_is_by_analogy": true}, {"formula": "Pb14Nb10O39", "space_group": "Amm2", "share_of_atoms": 0.35, "formation_energy_eV_per_atom": -2.252, "structure_is_from": "the Materials Project"}], "energy_above_that_mixture_meV_per_atom": 5}, "measured": ["Measured on Pb3Nb4O13 (phase not stated): band gap 2.95 eV."], "structure": {"cell": {"a": 7.486, "c": 18.506}, "sites": [["Pb", "9b", 0.1632, 0.8368, 0], ["Nb", "3a", 0, 0, 0.6749], ["Nb", "9b", 0.1675, 0.8325, 0.5086], ["O", "3a", 0, 0, 0.0288], ["O", "9b", 0.1226, 0.8774, 0.8725], ["O", "9b", 0.1281, 0.8719, 0.6227], ["O", "9b", 0.2095, 0.7905, 0.411], ["O", "9b", 0.2123, 0.7877, 0.1643]], "relaxed_in": "r²SCAN", "before_relaxation": {"source": "a calculated one from the Materials Project", "space_group": "R3m", "cell": {"a": 7.542, "c": 18.647}, "sites": [["Pb", "9b", 0.1625, 0.8375, 0], ["Nb", "3a", 0, 0, 0.6751], ["Nb", "9b", 0.1676, 0.8324, 0.509], ["O", "3a", 0, 0, 0.0283], ["O", "9b", 0.1229, 0.8771, 0.8735], ["O", "9b", 0.1291, 0.8709, 0.6233], ["O", "9b", 0.2092, 0.7908, 0.411], ["O", "9b", 0.2119, 0.7881, 0.165]]}}, "notes_on_the_results": {"notes": ["Through its 6 O, Pb shares edges with 2 Pb and 4 Nb, and corners with 2 Pb (Pb–O–Pb 83°) and 2 Nb. Through its 6 O, Nb1 shares edges with 6 Pb, and corners with 6 Nb (Nb–O–Nb 134 to 145°). Through its 6 O, Nb2 shares edges with 2 Pb, and corners with 2 Pb and 6 Nb (Nb–O–Nb 134 to 149°).", "The crystal lies 9 meV per atom above another structure of this formula, one from the Materials Project in space group Pmma. That structure has a formation energy of −2.487 eV per atom and 14.8 Å³ per atom, and is listed with 40 atoms in its primitive cell. On its own mesh of k-points, that structure's gap is 2.7 eV in r²SCAN.", "No moments survive from a start with parallel spins.", "The band gap is direct, at the zone-boundary point k = (0, 0.5, 1). The conduction bands are as low at a point near k = (0, 0.34, 0.07), to within 0.01 eV. Here k is in the reciprocal axes of the conventional cell."]}, "run_times": {"relaxation_and_ground_state": ["r²SCAN single point, 2 runs (20 atoms): 6 s (3×3×3 k-mesh, spin-polarised) and 10 s (5×5×5 k-mesh) on 16 vCPUs (AMD EPYC).", "r²SCAN single point (20 atoms, 3×3×3 k-mesh): 15 s on 4 vCPUs (Intel Xeon Platinum 8223CL).", "r²SCAN relaxation (20 atoms, 3×3×3 k-mesh, 7 steps): 6 s on 16 vCPUs (AMD EPYC).", "r²SCAN single point with band energies, 2 runs (20 atoms, 3×3×3 k-mesh): 13 s (bands at 16 k-points) and 20 s (bands at 34 k-points) on 4 vCPUs.", "r²SCAN+SOC single point with band energies (20 atoms, 3×3×3 k-mesh, bands at 8 k-points): 26 s on 4 vCPUs (AMD EPYC 9R45).", "Together these used 11 vCPU-minutes."]}}